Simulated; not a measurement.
{"formula": "Sc4CuC2S", "space_group": "P-6m2", "property": "relaxed structure and formation energy", "method": {"name": "r²SCAN", "program": "dft", "known_error": "On alloys and other crystals with few anions or none in our tests, it missed measured formation enthalpies by 0.05 eV per atom and volumes by 1.5% on average. Its competing phases and elements may have used any of our builds. Put on one zero, their energies agreed within 0.13 meV per atom in nine of ten, but about one magnetic run in fifty ended in another state."}, "notes": ["A learned potential took the relaxation's first steps, and DFT finished it. No distortion of lower symmetry was looked for, except any that an order of spins or orbitals brings, so the crystal may be unstable against one.", "The hull is built from a list of measured and predicted phases of these elements, in the same method. Most of those were relaxed by a learned potential and then loosely by DFT, which in a few left the potential's cell as it was.", "In our tests the cohesive energies of 22 transition metals missed by 0.4 eV per atom on average, and a compound carries its elements' errors in proportion.", "The states at the Fermi level are averaged over about 0.1 eV.", "A label such as Sc1 counts that element's sites, in the structure's order.", "Our list of phases has no other structure of this formula, so none was compared."], "values": {"formation_energy_eV_per_atom": -0.934, "energy_above_hull_meV_per_atom": 95, "cohesive_energy_eV_per_atom": 5.71, "band_gap_eV": 0.0, "states_at_fermi_level_per_eV_per_atom": 0.41, "unenhanced_sommerfeld_coefficient_mJ_per_K2_per_mol_of_atoms": 0.96, "density_g_per_cm3": 3.99, "volume_Å3_per_atom": 15.57, "magnetic_order": "none", "dimensions_of_bonding": 3, "is_polar": false, "nearest_neighbours_Å": {"Sc–C": 2.3, "Sc–S": 2.64, "Sc–Cu": 2.79}, "neighbours": {"Sc1": "3 C at 2.34 Å, 3 S at 2.64 Å and 10 Sc (3 at 3.12, 6 at 3.42 and 1 at 3.50 Å) [ScC₃S₃ octahedron, angles 81 to 94°]", "Sc2": "3 C at 2.30 Å, 3 Cu at 2.79 Å and 9 Sc (3 at 3.12 and 6 at 3.42 Å)", "Cu": "6 Sc at 2.79 Å and 6 Cu at 3.42 Å", "C": "6 Sc (3 at 2.30 and 3 at 2.34 Å)", "S": "6 Sc at 2.64 Å"}, "lowest_mixture_of_other_formulas": [{"formula": "Sc2CS", "space_group": "R-3m", "share_of_atoms": 0.333, "formation_energy_eV_per_atom": -1.551, "structure_is_from": "Alexandria"}, {"formula": "Sc3Cu3C", "space_group": "Fd-3m", "share_of_atoms": 0.292, "formation_energy_eV_per_atom": -0.416, "structure_is_by_analogy": true}, {"formula": "Sc6C3S2", "space_group": "C2/m", "share_of_atoms": 0.229, "formation_energy_eV_per_atom": -1.3, "structure_is_from": "Alexandria"}, {"formula": "Sc4C3", "space_group": "I-43d", "share_of_atoms": 0.146, "formation_energy_eV_per_atom": -0.641, "structure_is_from": "the Materials Project"}], "energy_above_that_mixture_meV_per_atom": 95}, "structure": {"cell": {"a": 3.423, "c": 12.278}, "sites": [["Sc", "2g", 0, 0, 0.3573], ["Sc", "2h", "1/3", "2/3", 0.1602], ["Cu", "1a", 0, 0, 0], ["C", "2i", "2/3", "1/3", 0.2557], ["S", "1d", "1/3", "2/3", 0.5]], "relaxed_in": "r²SCAN", "before_relaxation": {"source": "a calculated one from the Open Quantum Materials Database", "space_group": "P-6m2", "cell": {"a": 3.42, "c": 12.411}, "sites": [["Sc", "2g", 0, 0, 0.3585], ["Sc", "2h", "1/3", "2/3", 0.1633], ["Cu", "1a", 0, 0, 0], ["C", "2i", "2/3", "1/3", 0.2571], ["S", "1d", "1/3", "2/3", 0.5]]}}, "notes_on_the_results": {"notes": ["Through its 3 C and 3 S, Sc1 shares a face with 1 Sc, edges with 9 Sc, and corners with 9 Sc (Sc–C/S–Sc 136 to 178°). Through its 3 C, Sc2 shares edges with 3 Sc, and corners with 9 Sc (Sc–C–Sc 96 to 178°). That count leaves out Cu.", "The formation energy is relative to hcp Sc (ferromagnetic in r²SCAN, unlike the real metal; the moments lower that metal by about 40 meV per Sc atom), fcc Cu, graphite and orthorhombic S₈.", "No lower state came from starting with parallel or opposed spins. The first, coarse run had moments, which died in the relaxation."]}, "run_times": {"relaxation_and_ground_state": ["The learned potential PET-MAD, first guess at the structure, which DFT may not use (8 atoms): 8 s on 4 vCPUs (AMD EPYC).", "r²SCAN single point, 9 runs: from 9 s (8 atoms, 400 k-points, light settings) to 61 s (16 atoms, 200 k-points, spin-polarised, light settings) on 4 vCPUs (Intel Xeon), summing to 3.6 min.", "r²SCAN single point, 2 runs (16 atoms, spin-polarised, light settings): 25 s (200 k-points) and 28 s (150 k-points) on 16 vCPUs (Intel Xeon).", "r²SCAN relaxation, 2 runs (8 atoms, 363 k-points, spin-polarised): 22 s (6 steps) and 34 s (7 steps) on 16 vCPUs (Intel Xeon).", "r²SCAN single point with band energies (8 atoms, 576 k-points, bands at 180 k-points): 25 s on 4 vCPUs (Intel Xeon).", "Together these used 46 vCPU-minutes."]}}